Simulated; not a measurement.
{"formula": "Zn4B6O13", "space_group": "I-43m", "property": "point defect", "of": {"defect": "Li on Zn's site"}, "method": {"name": "HSE06 supercell at one k-point, with the atoms held where r²SCAN left them after a search in PBEsol, and corrected for its size", "program": "VASP 6.6.1, with our DFT code for the band gap and the permittivities, and pydefect 0.10.1 for the correction", "known_error": "Only two deep acceptors' levels were checked, which were 0.06 and 0.13 eV deeper than measured; it binds localised holes less deeply than our study in r²SCAN, by up to 2 eV in the widest gaps."}, "notes": ["Charges from +1 to −1 were calculated, in a supercell of 92 atoms whose images lie 10.6 Å apart. There, at one mean-value k-point, away from Γ, VASP relaxed ten defect structures with PBEsol, and then, with r²SCAN, the best at each charge that the defect held. A relaxation stops, often at its first step in the second functional, once it is predicted to gain under 4 meV more in the first or 8 meV in the second, and that gain is counted. One that runs out of steps may have up to 50 meV left. The size correction (after Kumagai and Oba) uses a static permittivity of 7.3.", "Only the nearest neighbours are listed, so longer bonds may be left out.", "The remaining notes are on the crystal's structure and ground state.", "The gap in r²SCAN is typically 20 to 30% too narrow, by our tests."], "caution": "Some of these results are doubtful; see the notes after them.", "structure": {"cell": {"a": 7.462}, "sites": [["Zn", "8c", 0.1527, 0.1527, 0.1527], ["B", "12d", 0.25, 0.5, 0], ["O", "2a", 0, 0, 0], ["O", "24g", 0.14, 0.14, 0.4151]], "relaxed_in": "r²SCAN", "starting_structure": "a measured one from the Crystallography Open Database"}, "values": {"host_band_gap_eV": 5.48, "stable_charges": [0, -1], "further_charges_may_be_stable": true, "transition_levels": [{"charges": "0/-1", "above_valence_band_eV": 0.85, "below_conduction_band_eV": 4.63}]}, "ground_state": {"method": "r²SCAN", "program": "our DFT code", "energy_above_hull_meV_per_atom": 0, "magnetic_order": "none"}, "notes_on_the_results": {"notes": ["VASP then ran HSE06 on two of the defect's structures and on the perfect cell, with the atoms held. Those are the states that were stable in r²SCAN or might become so, and the hybrid hasn't tested any other charge. The valence-band top is the perfect cell's highest level, moved by r²SCAN's step from its k-point to the true top, and the gap of 5.5 eV is HSE06's by our DFT code.", "As the Fermi level rises through the gap, the defect's charge goes from 0 to −1. (0/−1) lies 0.85 eV above the valence-band top and 4.63 eV below the conduction-band bottom. No positive state was found to be stable in the gap (but no starting structure put a second hole into the first one's distortion).", "Counting from the valence-band top, the study from r²SCAN's energies, in the same gap, has (0/−1) at 1.60 eV. That study's energy at a charge of 0 isn't plain r²SCAN's, whose self-interaction tends to spread a carrier. The trapped hole's energy is taken from its orbital, as calculated in the same structure without that carrier.", "At a charge of −1, it has 4 O at 1.92 to 2.09 Å, where Zn had 4 O at 1.97 Å. At a charge of 0, with one unpaired electron and 65% of the atoms' spin on one O, it has 4 O at 1.92 to 2.11 Å, where Zn had 4 O at 1.97 Å.", "With self-interaction taken out, the study in r²SCAN traps a hole 1.60 eV from the valence-band top, at a charge of 0. Methods can differ by half an eV or more on such a carrier, even on one structure.", "At a charge of +1, r²SCAN's own state would be stable. It is left out, since this method can't put a further hole's energy on the same footing as the trapped first one's, so the defect may well turn positive.", "HSE06 often makes so wide a gap too narrow, by a few tenths of an eV or, in the widest, by over 2 eV, so levels may lie further from one edge or both than is given, and one just inside the true gap may be missed."]}, "run_times": {"this_property": ["Our DFT code, r²SCAN single point (23 atoms, 4×4×4 k-mesh): 10 s on 4 vCPUs (AMD EPYC).", "Our DFT code, HSE06 single point with band energies (23 atoms, 3×3×3 k-mesh, bands at 1 k-point): 18 s on 16 vCPUs (AMD EPYC).", "Our DFT code, r²SCAN single point with band energies (23 atoms, 5×5×5 k-mesh, bands at 4 k-points): 12 s on 4 vCPUs (AMD EPYC).", "Our DFT code, r²SCAN DFPT Γ-point phonons, permittivity and Born charges with their ground state (23 atoms, 4×4×4 k-mesh, further k-points of its own for the field's response): 81 s on 4 vCPUs (AMD EPYC 9R45).", "pydefect, finite-size charge corrections, 17 runs: 2 to 5 s each on 4 vCPUs (AMD EPYC), summing to 49 s.", "Its runs, timed or not, include those on the perfect crystal, and the semilocal search for the defect's structures."]}}